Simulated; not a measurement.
{"formula": "InVF3", "space_group": "C2/m", "property": "a calculation that gave no result", "of": {"calculation": "the peeling of one layer"}, "method": {"name": "the peeling of one layer, for the crystal as relaxed in r²SCAN+U+rVV10 (U = 1 eV on V)", "program": "The DFT code for the ground state"}, "notes": ["The remaining notes are on the crystal's structure and ground state.", "In our tests on five chlorides and bromides, the gap in r²SCAN with a U was up to 1.5 eV too narrow. We have tested no fluoride, whose gap may be several eV too narrow.", "r²SCAN+U+rVV10 can choose the wrong magnetic order, or give one to a crystal that really has none."], "caution": "Some of these results are doubtful; see the notes after them.", "structure": {"cell": {"a": 9.675, "b": 4.147, "c": 8.734, "beta": 108.85}, "sites": [["In", "4i", 0.1464, 0, 0.3537], ["V", "4i", 0.3696, 0, 0.0603], ["F", "4i", 0.1411, 0, 0.9527], ["F", "4i", 0.3408, 0, 0.2776], ["F", "4i", 0.4044, 0, 0.8349]], "relaxed_in": "r²SCAN+U+rVV10 (U = 1 eV on V)", "starting_structure": "a calculated one from the Alexandria database"}, "ground_state": {"method": "r²SCAN+U+rVV10", "program": "dft", "energy_above_hull_meV_per_atom": 100, "magnetic_order": "antiferromagnetic"}, "notes_on_the_results": {"notes": ["Those differ slightly, which adds to the error of any difference between the runs, and can by itself fail a check.", "One of the crystal's layers was to be taken out into vacuum, but the free layer's band gap or moments differ so much from the crystal's that its magnetic electrons may have settled in another state, so the two energies aren't compared.", "The remaining notes are on the crystal's structure and ground state.", "The crystal's relaxation moved far from the starting structure.", "Another structure of this formula, one from Alexandria in space group Pm-3m, lies 40 meV per atom below the crystal."]}, "run_times": {"this_calculation": ["r²SCAN+U+rVV10 single point (10 atoms, 144 k-points, spin-polarised): 12 s on 16 vCPUs (AMD EPYC).", "r²SCAN+U+rVV10 single point (10 atoms, 36 k-points, spin-polarised, cell with vacuum): 24 s on 4 vCPUs (AMD EPYC).", "r²SCAN+U+rVV10 single point (10 atoms, 36 k-points, spin-polarised, cell with vacuum): 52 s on 16 vCPUs (AMD EPYC).", "Together these used 19 vCPU-minutes."]}}